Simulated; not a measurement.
{"formula": "Na7Co2O6", "space_group": "C2/c", "property": "relaxed structure and ground state", "method": {"name": "AM05", "program": "VASP 6.6.1", "in_general": "The crystal is relaxed with density functional theory in VASP, a plane-wave PAW code, using AM05, a GGA functional, with spin. DFT starts from a learned potential's guess (PET-MAD or PET-OMat) where that lies near the starting structure, and from the starting structure too where the guess goes far. A few collinear magnetic orders are tried wherever a moment survives, and the relaxation keeps the starting symmetry unless such an order lowers it. All this is at 0 K, for perfectly ordered crystals, without zero-point energy, spin–orbit coupling, a Hubbard U or long-range dispersion forces. VASP gives the energies, forces and stresses, and our own optimiser moves the atoms and the cell, with the stress corrected for the finite cutoff.", "caveats": ["The ground state's runs didn't search the filling of the open d or f shell, so a state of lower energy, perhaps with a gap, may have been missed."]}, "values": {"volume_Å3_per_atom": 14.44, "density_g_per_cm3": 2.87, "band_gap_eV": 0.0, "magnetic_order": "antiferromagnetic", "net_spin_moment_μB_per_formula_unit": 0.0, "largest_atomic_spin_moment_μB": 2.33}, "structure": {"cell": {"a": 14.868, "b": 5.759, "c": 10.478, "beta": 105.11}, "sites": [["Na", "4e", 0, 0.0776, 0.25], ["Na", "8f", 0.06, 0.3588, 0.6473], ["Na", "8f", 0.1692, 0.4109, 0.4062], ["Na", "8f", 0.2233, 0.0372, 0.807], ["Co", "8f", 0.1255, 0.1169, 0.0386], ["O", "8f", 0.094, 0.2309, 0.8755], ["O", "8f", 0.1217, 0.2734, 0.1878], ["O", "8f", 0.1751, 0.1677, 0.5823]], "relaxed_in": "AM05", "starting_structure": "a measured one from the Crystallography Open Database", "before_relaxation": {"space_group": "C2/c", "cell": {"a": 14.603, "b": 5.813, "c": 10.586, "beta": 104.97}, "sites": [["Na", "4e", 0, 0.0718, 0.25], ["Na", "8f", 0.0603, 0.3633, 0.6507], ["Na", "8f", 0.167, 0.4054, 0.4053], ["Na", "8f", 0.2239, 0.0334, 0.806], ["Co", "8f", 0.1238, 0.1159, 0.039], ["O", "8f", 0.0958, 0.2322, 0.8764], ["O", "8f", 0.1205, 0.2742, 0.1872], ["O", "8f", 0.1733, 0.1696, 0.5803]]}}, "measured": ["Measured at an unlisted temperature: a = 14.603 Å, b = 5.813 Å, c = 10.586 Å and β = 104.97° (Sofin et al., Solid State Sciences 6, 1163, 2004; COD 1534980). The relaxed volume is 0.2% smaller. In the measured cell, the relaxed fractional coordinates put every atom within 0.05 Å of its measured place."], "notes_on_the_results": {"notes": ["Relaxed Na₇Co₂O₆: space group C2/c, 30 atoms in the primitive cell, 14.44 Å³ per atom, 2.87 g/cm³", "Neighbours: Na1 has 4 O (2 at 2.36 and 2 at 2.42 Å) [NaO₄, with angles of 86, 97, 123 and 125°]. Na2 and Na3 have 4 O at 2.28 to 2.43 Å [NaO₄, with angles of 87 to 129°]. Na4 has 5 O at 2.40 to 2.69 Å [distorted NaO₅ square pyramid]. Co has 3 O (1 at 1.78, 1 at 1.81 and 1 at 1.82 Å) [CoO₃ trigonal plane]. O1 and O2 have 1 Co at 1.78 to 1.82 Å and 5 Na at 2.30 to 2.54 Å. O3 has 1 Co at 1.81 Å and 5 Na (4 at 2.28 to 2.40 and 1 at 2.69 Å). The shortest Na–Co distance is 2.95 Å, Na–Na 2.96 Å and Co–Co 3.85 Å.", "Elemental O couldn't be calculated in AM05, so there is no formation energy.", "Magnetism: antiferromagnetic, with no net moment. Spins are opposed in all of the Co–Co pairs at 3.85 Å and in all at 4.27 Å. The spins form alternating (010) layers, 1.4 to 1.5 Å apart. The moments within atomic spheres, whose radii are about 0.4 of each atom's shortest bond and so grow with it, are Co ±2.33, O1 ±0.27, O2 ±0.26, O3 ±0.27 μB.", "This is the lowest state found from ten collinear starts. On the structure relaxed from parallel spins, rougher runs with fewer k-points give the states these energies in meV per Co, by the share of Co–Co pairs that are opposed: this order (all at 3.85 Å, all at 4.27 Å and all at 5.41 Å), −9.6; all at 3.85 Å, none at 4.27 Å and none at 5.41 Å, −6.4; none at 3.85 Å, all at 4.27 Å and all at 5.41 Å, −5.6; half at 3.85 Å, half at 4.27 Å and half at 5.41 Å, −1.4; parallel, 0. With the full k-points, and relaxed only where that promised a gain, this state lies 9.6 meV per Co below parallel spins. Relaxing this order promised next to no gain, so its structure is the one to which the parallel start relaxed. The list leaves out further states, from −1.3 up.", "Band gap (AM05): none, or under 0.05 eV. Its Fermi level lies less than 0.1 eV above a gap of about 0.5 eV, with 2 electrons between them for every 30 atoms. The density of states at the Fermi level, averaged over about 0.1 eV, is 0.70 per eV per atom."]}, "run_times": {"this_calculation": ["The learned potential PET-OMat, first guess at the structure, which DFT may not use (30 atoms): 11 s on 4 vCPUs (AMD EPYC).", "VASP, AM05 single point, 13 runs: from 97 s (30 atoms, 15 k-points, spin-polarised, light settings) to 31 min (30 atoms, 60 k-points, spin-polarised, light settings) on 32 vCPUs, summing to 2.9 h.", "The learned potential PET-OMat, finite-difference Hessian to precondition DFT's relaxation (30 atoms): 10 s on 4 vCPUs (Intel Xeon).", "VASP, AM05 relaxation (30 atoms, 50 k-points, spin-polarised, 5 steps): 34 min on 32 vCPUs (AMD EPYC).", "VASP, AM05 single point with band energies (30 atoms, 120 k-points, bands at 88 k-points, spin-polarised): 34 min on 32 vCPUs (AMD EPYC).", "Together these used 129 vCPU-hours."]}}